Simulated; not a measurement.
{"formula": "K2CeI4Br2", "space_group": "C2/m", "property": "relaxed structure and formation energy", "method": {"name": "r²SCAN+rVV10", "program": "dft", "known_error": "On compounds with a large volume per atom in our tests, it missed measured formation enthalpies by 0.06 eV per atom and volumes by 1.7% on average. Its competing phases and elements may have used any of our builds. Put on one zero, their energies agreed within 0.13 meV per atom in nine of ten, but about one magnetic run in fifty ended in another state."}, "notes": ["The values with spin–orbit coupling rest on a further run, with no atom moved. All the others leave it out.", "The hull is built from a list of measured and predicted phases of these elements, in the same method. Most of those were relaxed by a learned potential and then loosely by DFT, which in a few left the potential's cell as it was.", "The formation energy is relative to bcc K, fcc Ce, solid I₂ and solid Br₂.", "Our list of phases has no other structure of this formula, so none was compared.", "r²SCAN leaves the 4f electron of trivalent Ce at the Fermi level, which can make an insulator a metal. A partly filled 4f shell has several states in r²SCAN, and a calculation can end in one that is up to 0.1 eV per atom above the lowest."], "caution": "Some of these results are doubtful; see the notes after them.", "values": {"formation_energy_eV_per_atom": -1.605, "energy_above_hull_meV_per_atom": 60, "cohesive_energy_eV_per_atom": 3.27, "band_gap_eV": 0.91, "gap_is_direct": true, "least_direct_gap_eV": 0.91, "density_g_per_cm3": 4.07, "volume_Å3_per_atom": 40.16, "magnetic_order": "none", "formation_energy_with_spin_orbit_eV_per_atom": -1.601, "band_gap_with_spin_orbit_eV": 0.83, "least_direct_gap_with_spin_orbit_eV": 0.83, "dimensions_of_bonding": 3, "is_polar": false, "nearest_neighbours_Å": {"Ce–Br": 2.77, "Ce–I": 3.01, "K–Br": 3.28}, "neighbours": {"K": "1 Br at 3.28 Å and 8 I (4 at 3.67 to 3.69 and 4 at 4.24 to 4.31 Å) [2 more Br at 4.14 Å]", "Ce": "2 Br at 2.77 Å and 4 I at 3.01 Å [CeBr₂I₄ octahedron]", "I": "1 Ce at 3.01 Å and 4 K (2 at 3.67 to 3.69 and 2 at 4.24 to 4.31 Å)", "Br": "1 Ce at 2.77 Å and 1 K at 3.28 Å"}, "lowest_mixture_of_other_formulas": [{"formula": "K2CeI5", "space_group": "Pnma", "share_of_atoms": 0.444, "formation_energy_eV_per_atom": -1.703, "structure_is_from": "the Materials Project"}, {"formula": "KI3", "space_group": "Pnma", "share_of_atoms": 0.222, "formation_energy_eV_per_atom": -0.867, "structure_is_by_analogy": true}, {"formula": "K2CeBr5", "space_group": "Pnma", "share_of_atoms": 0.222, "formation_energy_eV_per_atom": -2.126, "structure_is_from": "the Materials Project"}, {"formula": "CeBr3", "space_group": "P6_3/m", "share_of_atoms": 0.111, "formation_energy_eV_per_atom": -2.185, "structure_is_from": "the Materials Project"}], "energy_above_that_mixture_meV_per_atom": 60}, "structure": {"cell": {"a": 13.478, "b": 8.19, "c": 8.204, "beta": 127.03}, "sites": [["K", "4i", 0.2457, 0, 0.7585], ["Ce", "2a", 0, 0, 0], ["I", "8j", 0.0482, 0.2569, 0.3029], ["Br", "4i", 0.249, 0, 0.1613]], "relaxed_in": "r²SCAN+rVV10", "before_relaxation": {"source": "a calculated one from the Alexandria database", "space_group": "C2/m", "cell": {"a": 13.937, "b": 8.429, "c": 8.29, "beta": 123.7}, "sites": [["K", "4i", 0.2377, 0, 0.7274], ["Ce", "2a", 0, 0, 0], ["I", "8j", 0.0514, 0.2527, 0.2998], ["Br", "4i", 0.2311, 0, 0.122]]}}, "notes_on_the_results": {"notes": ["DFT reaches this structure both by itself and after a learned potential has taken the relaxation's first steps. No distortion of lower symmetry was looked for, except any that an order of spins or orbitals brings, so the crystal may be unstable against one.", "No moments survive from a start with parallel spins.", "The band gap is direct, at Γ.", "At its size, the gap in r²SCAN+rVV10 is typically 20 to 40% too narrow, by our tests, and can be under half the real one.", "Its Ce comes out tetravalent, with no moment, which is doubtful in a compound without N, O, F or Cl: in our tests Ce was trivalent in all 30 such compounds that had a gap and a measured structure, though most of their formulas ask for that. So the real crystal, if it exists, may have moments on Ce, and then a narrower gap or none, whatever the method's usual error."]}, "run_times": {"relaxation_and_ground_state": ["The learned potential PET-MAD, first guess at the structure, which DFT may not use (9 atoms): 14 s on 4 vCPUs (Intel Xeon).", "r²SCAN+rVV10 single point, 3 runs (9 atoms): from 16 s (36 k-points) to 24 s (24 k-points, spin-polarised) on 4 vCPUs (Intel Xeon), summing to 63 s.", "r²SCAN+rVV10 single point, 2 runs (9 atoms, 128 k-points): 5 to 11 s each on 16 vCPUs.", "r²SCAN+rVV10 relaxation, 4 runs (9 atoms): from 8 s (3×3×3 k-mesh, 2 steps) to 18 s (24 k-points, 5 steps) on 16 vCPUs, summing to 45 s.", "r²SCAN+rVV10 single point with band energies (9 atoms, 4×4×4 k-mesh, bands at 118 k-points): 18 s on 16 vCPUs (Intel Xeon).", "r²SCAN+rVV10 single point with band energies (9 atoms, 4×4×4 k-mesh, bands at 6 k-points): 22 s on 4 vCPUs (Intel Xeon).", "r²SCAN+rVV10+SOC single point with band energies (9 atoms, 36 k-points, bands at 11 k-points): 15 s on 16 vCPUs (Intel Xeon).", "Together these used 32 vCPU-minutes."]}}